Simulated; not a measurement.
{"formula": "HfTiO4", "space_group": "I4_1/a", "property": "point defect", "of": {"defect": "Cl on O's site"}, "method": {"name": "r²SCAN supercell at one k-point, searched from several starting structures in PBEsol, corrected for its size, and set against HSE06's band edges", "program": "VASP 6.6.1, with our DFT code for the band edges and the permittivity, and pydefect 0.10.1 for the correction"}, "notes": ["Charges from +1 to −1 were calculated, in a supercell of 96 atoms whose images lie 9.9 Å apart. There, at one mean-value k-point, away from Γ, VASP relaxed ten defect structures with PBEsol, and then, with r²SCAN, the best at each charge that the defect held. A relaxation stops, often at its first step in the second functional, once it is predicted to gain under 4 meV more in the first or 8 meV in the second, and that gain is counted. One that runs out of steps may have up to 50 meV left. The size correction (after Kumagai and Oba) uses a static permittivity of 16 to 34 by axis.", "Only the nearest neighbours are listed, so longer bonds may be left out.", "The remaining notes are on the crystal's structure and ground state.", "In a wide-gap oxide of Ti, V, Nb, Ta, Mo or W, the gap in r²SCAN is typically 0 to 15% below the measured edge of absorption, by our tests."], "caution": "Some of these results are doubtful; see the notes after them.", "structure": {"origin_choice": 2, "cell": {"a": 4.944, "c": 10.421}, "sites": [["Hf", "4a", 0, 0.25, 0.125], ["Ti", "4b", 0, 0.25, 0.625], ["O", "16f", 0.1862, 0.0172, 0.2885]], "relaxed_in": "r²SCAN", "starting_structure": "a calculated one from the Alexandria database"}, "values": {"stable_charges": null, "transition_levels": null, "formation_energy_with_fermi_level_at_valence_band_top_eV": null, "formation_energy_with_fermi_level_in_mid_gap_eV": null}, "ground_state": {"method": "r²SCAN", "program": "our DFT code", "energy_above_hull_meV_per_atom": 19, "magnetic_order": "none"}, "notes_on_the_results": {"notes": ["The band edges are HSE06's, by our DFT code, 5.0 eV apart. Aligned by the mean electrostatic potential, HSE06's valence-band top lies 0.67 eV below r²SCAN's, and its conduction-band bottom 0.64 eV above r²SCAN's, whose gap is 3.66 eV with the supercell's settings. These values leave out spin–orbit coupling, which hardly changes the ground state's gap. Unless it is said below, a deep level stays put while those edges move, so its depth changes by that edge's shift.", "The defect's levels aren't settled, since at a charge of −1 the whole cell rearranged. Started from the same rearrangement, the perfect supercell gains nothing that matters in PBEsol, so the rearrangement is the defect's own, and reaches too far for this cell.", "The study goes on without counting those runs of the defect, so none of the numbers below is settled. That leaves no calculated state at a charge of −1, though one there may be stable. It may lie far lower, so any formation energy below may be far too high, and any charge beyond those that were calculated is a guess. As the Fermi level rises through the gap, the defect's charge goes from +1 to 0. (+1/0) lies 3.96 eV above the valence-band top and 1.00 eV below the conduction-band bottom: its electron traps itself on a single Ti (one with 1 Cl and 5 O neighbours). That comes from the closed shell's own orbital, counted from the band edge, which avoids the self-interaction that spreads such a carrier. This level moves with that edge, so HSE06's shift is no part of its depth.", "At a charge of +1, it has 2 Ti at 2.36 to 2.73 Å, 2 Hf at 2.50 to 2.58 Å and 6 O at 2.67 to 2.82 Å, where O had 2 Ti at 1.85 to 2.66 Å, 2 Hf at 2.13 to 2.25 Å and 6 O at 2.52 to 2.83 Å, and lies 0.3 Å off the site, and one Ti atom has moved 0.8 Å away from the defect's site. At a charge of 0 the defect has the trapped electron. 84% of its orbital is on one Ti. The Ti's 5 bonds to O, of 1.78 to 2.78 Å, change by between −0.36 and +0.15 Å, and its bond to Cl, of 2.36 Å, shortens by 0.06 Å. The Ti moves 0.24 Å relative to those neighbours.", "Formation energy, not settled: 0.76 eV with the Fermi level in mid-gap (−1.72 eV at the valence-band top and 2.24 eV at the conduction-band bottom), under the conditions of growth that favour the defect most, with chemical potentials, counted from the elements at 0 K, of −1.90 eV for Cl and −4.00 eV for O, in equilibrium with solid TiO₂ from the Materials Project and solid TiOCl from our own calculations. Where the energy is below zero, the defect would form until it had moved the Fermi level. These energies put the crystal 19 meV per atom above its competing phases of other formulas, which is within the functional's error, so it is taken as level with them, which narrows the chemical potentials' range or fixes them.", "At a charge of 0 the defect can capture a hole from the valence-band top, which frees 3.96 eV. Its luminescence isn't settled, since its levels aren't, so these numbers are only for information. The atoms then move, by 4.7 amu^½ Å in mass-weighted distance, and give 0.77 eV to phonons, so the emission peaks at 3.19 eV. Of that relaxation, 0.27 eV is the correction for the cell's size, mostly for the ions' polarisation beyond it. The motion and its forces are only those within the cell. By the forces that set off that motion, the phonons' mean energy is 75 meV, and so the Huang–Rhys factor is 10. That makes the band 0.57 eV wide at half its height in the cold, and 0.60 eV at 300 K. The two states' parabolas cross 3.3 eV up, which is the classical barrier to capture without light. Any error in HSE06's gap passes into these energies.", "At a charge of −1 at least one starting structure didn't settle, or rearranged the whole cell, and is left out. At a charge of −1 the extra electrons spread widely from each of the search's usual starting structures that settled in PBEsol, whose conduction band lies too low. So four distorted starting structures were relaxed again at a k-point where that band lies 0.14 eV higher. None gave a settled structure with those electrons localised in the gap. A DX centre isn't ruled out."], "on_the_method": {"known_error": "Twenty donors' levels were 0.15 eV from measured ones on average, but the seven deeper than 0.1 eV were 0.4 off and the worst 1.4; formation energies were 0.5 eV off for Schottky and Frenkel pairs, nearly all in halides, and a like calculation of neutral oxygen vacancies was 0.8 eV off."}}, "run_times": {"this_property": ["Our DFT code, r²SCAN single point (12 atoms, 75 k-points): 7 s on 4 vCPUs (Intel Xeon).", "Our DFT code, HSE06 single point with band energies (12 atoms, 4×4×4 k-mesh, bands at 3 k-points): 39 s on 16 vCPUs (AMD EPYC).", "Our DFT code, r²SCAN single point with band energies (12 atoms, 147 k-points, bands at 4 k-points): 9 s on 4 vCPUs (AMD EPYC).", "Our DFT code, r²SCAN DFPT Γ-point phonons, permittivity and Born charges with their ground state (12 atoms, 75 k-points, further k-points of its own for the field's response): 19 s on 16 vCPUs (AMD EPYC).", "pydefect, finite-size charge corrections, 15 runs: 2 to 4 s each on 4 vCPUs (AMD EPYC), summing to 43 s.", "Its runs, timed or not, include those on the perfect crystal, and any on an element, but not those behind its hull of competing phases."]}}